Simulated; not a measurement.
{"formula": "CsHgBr", "space_group": "Fmmm", "property": "relaxed structure and formation energy", "method": {"name": "r²SCAN+rVV10", "program": "our DFT code"}, "notes": ["The values with spin–orbit coupling rest on a further run, with no atom moved. All the others leave it out. In our tests on six compounds, our DFT code and VASP differed by 0.01 eV per atom on average in the coupling's effect on the formation energy.", "The hull is built from a list of measured and predicted phases of these elements, in the same method. Most of those were relaxed by a learned potential and then loosely by DFT, which in a few left the potential's cell as it was.", "The formation energy is relative to bcc Cs, solid Hg and solid Br₂.", "Our list of phases has no other structure of this formula, so none was compared."], "caution": "Some of these results are doubtful; see the notes after them.", "values": {"formation_energy_eV_per_atom": -1.218, "energy_above_hull_meV_per_atom": 155, "cohesive_energy_eV_per_atom": 2.22, "band_gap_eV": 1.01, "gap_is_direct": false, "least_direct_gap_eV": 2.2, "density_g_per_cm3": 5.42, "volume_Å3_per_atom": 42.25, "magnetic_order": "none", "formation_energy_with_spin_orbit_eV_per_atom": -1.192, "band_gap_with_spin_orbit_eV": 0.92, "least_direct_gap_with_spin_orbit_eV": 2.11, "dimensions_of_bonding": 3, "is_polar": false, "nearest_neighbours_Å": {"Hg–Hg": 3.16, "Cs–Br": 3.51}, "neighbours": {"Cs": "5 Br (2 at 3.51, 2 at 3.57 and 1 at 3.58 Å) and 2 Hg at 3.81 Å", "Hg": "3 Hg (1 at 3.16 and 2 at 3.53 Å) and 2 Cs at 3.81 Å", "Br": "5 Cs (2 at 3.51, 2 at 3.57 and 1 at 3.58 Å) [BrCs₅ square pyramid]"}, "lowest_mixture_of_other_formulas": [{"formula": "CsBr", "space_group": "Pm-3m", "share_of_atoms": 0.667, "formation_energy_eV_per_atom": -2.06, "structure_is_from": "the Materials Project"}, {"formula": "Hg", "share_of_atoms": 0.333}], "energy_above_that_mixture_meV_per_atom": 155}, "structure": {"cell": {"a": 7.02, "b": 7.131, "c": 20.256}, "sites": [["Cs", "8i", 0, 0, 0.1608], ["Hg", "8h", 0, 0.2786, 0], ["Br", "8i", 0, 0, 0.3377]], "relaxed_in": "r²SCAN+rVV10", "before_relaxation": {"source": "a calculated one from the Alexandria database", "space_group": "C2/m", "cell": {"a": 7.277, "b": 7.251, "c": 11.278, "beta": 100.14}, "sites": [["Cs", "4i", 0.2031, 0, 0.333], ["Hg", "4i", 0.2624, 0, 0.9745], ["Br", "4i", 0.2956, 0, 0.6606]]}}, "notes_on_the_results": {"notes": ["DFT reaches this structure both by itself and after a learned potential has taken the relaxation's first steps. No distortion of lower symmetry was looked for, except any that an order of spins or orbitals brings, so the crystal may be unstable against one.", "The crystal's relaxation began in space group C2/m with 6 atoms in the primitive cell, and ended within 0.03 Å of the higher symmetry of space group Fmmm.", "No moments survive from a start with parallel spins.", "The band gap is indirect, from Γ to the zone-boundary point k = (1, 0, 0). The least direct gap lies at the zone-boundary point k = (0, 0, 1). Here k is in the reciprocal axes of the conventional cell.", "At its size, the gap in r²SCAN+rVV10 is typically 20 to 40% too narrow, by our tests, and can be under half the real one."], "on_the_method": {"known_error": "On compounds with a large volume per atom in our tests, it missed measured formation enthalpies by 0.06 eV per atom and volumes by 1.7% on average. Its competing phases and elements may have used any of our builds. Put on one zero, their energies agreed within 0.13 meV per atom in nine of ten, but about one magnetic run in fifty ended in another state."}}, "run_times": {"relaxation_and_ground_state": ["The learned potential PET-MAD, first guess at the structure, which DFT may not use (6 atoms): 12 s on 4 vCPUs (AMD EPYC).", "Our DFT code, r²SCAN+rVV10 single point, 3 runs (6 atoms): from 4 s (24 k-points) to 16 s (48 k-points, spin-polarised) on 4 vCPUs (Intel Xeon), summing to 35 s.", "Our DFT code, r²SCAN+rVV10 relaxation, 4 runs (6 atoms): from 8 s (24 k-points, 2 steps) to 26 s (48 k-points, 7 steps) on 4 vCPUs (Intel Xeon), summing to 68 s.", "Our DFT code, r²SCAN+rVV10 relaxation (6 atoms, 144 k-points, 4 steps): 5 s on 16 vCPUs (AMD EPYC).", "Our DFT code, r²SCAN+rVV10 single point with band energies, 2 runs (6 atoms, 48 k-points): 12 s (bands at 22 k-points) and 19 s (bands at 60 k-points) on 4 vCPUs (Intel Xeon).", "Our DFT code, r²SCAN+rVV10+SOC single point with band energies (6 atoms, 24 k-points, bands at 10 k-points): 7 s on 16 vCPUs (Intel Xeon).", "Together these used 13 vCPU-minutes."]}}